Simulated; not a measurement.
{"formula": "Mg3In2S6", "space_group": "R3", "property": "infrared spectrum", "method": {"name": "r²SCAN+rVV10, from the harmonic vibrations at Γ and the Born charges, with the response to a field in r²SCAN", "program": "dft", "known_error": "In our tests of r²SCAN on 200 measured infrared and Raman lines of 41 crystals, half of the frequencies were within 1.6% and nine in ten within 7%, soft ones worst, but no intensity was compared with a measurement."}, "notes": ["By symmetry, the optical modes are 10A + 10E, seen in both Raman and infrared spectra.", "Only a few kinds of bond are examined in naming a mode's motion, so it may also stretch others.", "The lines are at their harmonic, transverse frequencies. Stability away from Γ wasn't calculated. Intensities are areas, averaged over directions and for a mole of the formula as it's written. A relative one has the largest as 100. Brackets give the direction of the field that is absorbed. Only the main shares of the kinetic energy are given.", "The remaining notes are on the crystal's structure and ground state.", "The gap in r²SCAN+rVV10 is typically 20 to 30% too narrow, by our tests."], "structure": {"cell": {"a": 6.942, "c": 19.256}, "sites": [["Mg", "9b", 0.0017, 0.321, 0], ["In", "3a", 0, 0, 0.1631], ["In", "3a", 0, 0, 0.5002], ["S", "3a", 0, 0, 0.294], ["S", "3a", 0, 0, 0.6294], ["S", "3a", 0, 0, 0.9594], ["S", "9b", 0.0149, 0.3456, 0.4613]], "relaxed_in": "r²SCAN+rVV10", "starting_structure": "a calculated one, made by putting other elements into a structure from the Materials Project or the Crystallography Open Database and relaxing it with the learned potential PET-OMat"}, "values": {"infrared_active_lines": 20, "strongest_line_cm-1": 313, "its_intensity_km_per_mol": 782, "total_intensity_km_per_mol": 3797, "highest_polar_longitudinal_frequency_cm-1": 429, "lines": [{"frequency_cm-1": 60, "symmetry": "A (∥ c)", "relative_intensity": 3, "raman_active": true, "kinetic_energy": "In 61%, S 33%"}, {"frequency_cm-1": 63, "symmetry": "E (⊥ c)", "relative_intensity": 0, "raman_active": true, "kinetic_energy": "S 45%, Mg 30%, In 25%"}, {"frequency_cm-1": 87, "symmetry": "A (∥ c)", "relative_intensity": 7, "raman_active": true, "kinetic_energy": "S 53%, In 38%"}, {"frequency_cm-1": 96, "symmetry": "E (⊥ c)", "relative_intensity": 0, "raman_active": true, "kinetic_energy": "In 58%, S 25%, Mg 17%"}, {"frequency_cm-1": 115, "symmetry": "E (⊥ c)", "relative_intensity": 4, "raman_active": true, "kinetic_energy": "S 58%, In 22%, Mg 20%"}, {"frequency_cm-1": 169, "symmetry": "E (⊥ c)", "relative_intensity": 2, "raman_active": true, "kinetic_energy": "Mg 50%, S 49%"}, {"frequency_cm-1": 179, "symmetry": "A (∥ c)", "relative_intensity": 0, "raman_active": true, "kinetic_energy": "S 85%"}, {"frequency_cm-1": 250, "symmetry": "A (∥ c)", "relative_intensity": 7, "raman_active": true, "kinetic_energy": "S 64%, In 23%", "motion": "stretches In–S"}, {"frequency_cm-1": 255, "symmetry": "E (⊥ c)", "relative_intensity": 15, "raman_active": true, "kinetic_energy": "S 72%, In 18%"}, {"frequency_cm-1": 271, "symmetry": "A (∥ c)", "relative_intensity": 6, "raman_active": true, "kinetic_energy": "Mg 51%, S 35%"}, {"frequency_cm-1": 291, "symmetry": "E (⊥ c)", "relative_intensity": 37, "raman_active": true, "kinetic_energy": "S 78%", "motion": "stretches In–S and Mg–S"}, {"frequency_cm-1": 295, "symmetry": "A (∥ c)", "relative_intensity": 52, "raman_active": true, "kinetic_energy": "S 64%, Mg 34%", "motion": "stretches In–S and Mg–S"}, {"frequency_cm-1": 303, "symmetry": "A (∥ c)", "relative_intensity": 69, "raman_active": true, "kinetic_energy": "S 54%, Mg 42%", "motion": "stretches Mg–S and In–S"}, {"frequency_cm-1": 313, "symmetry": "E (⊥ c)", "relative_intensity": 100, "raman_active": true, "kinetic_energy": "S 59%, Mg 36%", "motion": "stretches Mg–S"}, {"frequency_cm-1": 315, "symmetry": "A (∥ c)", "relative_intensity": 11, "raman_active": true, "kinetic_energy": "S 64%, Mg 33%", "motion": "stretches Mg–S and In–S"}, {"frequency_cm-1": 326, "symmetry": "E (⊥ c)", "relative_intensity": 29, "raman_active": true, "kinetic_energy": "S 78%", "motion": "stretches In–S"}, {"frequency_cm-1": 329, "symmetry": "E (⊥ c)", "relative_intensity": 47, "raman_active": true, "kinetic_energy": "S 52%, Mg 47%", "motion": "stretches Mg–S"}, {"frequency_cm-1": 332, "symmetry": "A (∥ c)", "relative_intensity": 3, "raman_active": true, "kinetic_energy": "S 89%", "motion": "stretches In–S"}, {"frequency_cm-1": 372, "symmetry": "A (∥ c)", "relative_intensity": 11, "raman_active": true, "kinetic_energy": "Mg 79%, S 21%", "motion": "stretches Mg–S"}, {"frequency_cm-1": 401, "symmetry": "E (⊥ c)", "relative_intensity": 80, "raman_active": true, "kinetic_energy": "Mg 54%, S 46%", "motion": "stretches Mg–S"}]}, "ground_state": {"method": "r²SCAN+rVV10", "program": "dft", "energy_above_hull_meV_per_atom": 78, "magnetic_order": "none"}, "notes_on_the_results": {"notes": ["The Born charges, as means over directions and each element's atoms, are 1.91 for Mg, 2.77 for In and −1.88 for S. A line's dipole needn't follow from the mean Born charges, since their principal values run from −2.55 to −1.05 for S."]}, "run_times": {"this_property": ["r²SCAN+rVV10 finite-difference Γ-point phonons with their ground state (11 atoms, 4×4×4 k-mesh): 76 s on 16 vCPUs (AMD EPYC).", "r²SCAN DFPT permittivity and Born charges with their ground state (11 atoms, 4×4×4 k-mesh, further k-points of its own for the field's response): 25 s on 16 vCPUs (AMD EPYC).", "Together these used 27 vCPU-minutes."]}}